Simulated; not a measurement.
{"material": "amorphous Ta₀.₈Y₀.₂O₂.₃ on Si", "family": "amorphous insulators on silicon, germanium and other cubic channels", "design": {"channel": "Si", "host": "Ta", "guest": "Y", "share": 0.2, "nitrogen": 0}, "what": "one periodic stack of amorphous Ta₀.₈Y₀.₂O₂.₃ and Si(001), with two interfaces", "formula": "Ta27Y7O94Si88", "method": "A stack is periodic, with two abrupt interfaces on Si(001), and has no native oxide, interlayer, hydrogen or fixed charge. The insulator has just enough extra anions to take the electrons of the faces' cut bonds. The insulator was melted and quenched between the faces by the learned potential PET-MAD, with every mass set to 25 u, under restraints that keep the channel whole, its back bonds free of anions, the anions apart and the film unpolarised. Then r²SCAN relaxed it for up to about eight steps at one k-point, with the channel's inner planes held, and lined up the two sides by the potentials at their atoms. The insulator's edges are medians over 6 cells of the glass alone, which PET-MAD quenched and r²SCAN relaxed. They are from PBE0 with 1/ε∞ of exact exchange, in one snapshot of PET-MAD's zero-point and 300 K vibrations. The channel's edges are HSE06's at r²SCAN's lattice, with the valence edge raised as spin–orbit coupling raises r²SCAN's. The code is our DFT code, but for the channel's lattice and spin–orbit shift and the glass's ε∞, which are VASP's.", "check_against_measurements": {"summary": "This method failed its check, against internal photoemission from one group on 12 channels and photoemission from seven groups on silicon. Between channels, a change in the insulator's conduction edge over the channel's valence edge was 0.68 eV off (root mean square), where 0.5 was allowed and predicting no change gives 0.70. A change of insulator was 0.69 eV off for electrons, against 0.64, and 0.87 for holes, against 0.92. Without silica, both were about twice as far off as predicting no change. Against internal photoemission, the conduction edges of insulators other than silica lay 0.5 eV too low on silicon, on average, and 0.5 eV too high on germanium. Barriers for holes were 0.7 eV too high on average, and Al₂O₃'s and HfO₂'s on silicon 0.9 to 2.3 eV too high. Nine of the alloy channels weren't compared, SiGe among them. The channel's gap, which the barrier for electrons subtracts, is unchecked, as are the density, the permittivity and the bonds.", "properties": {}}, "caveats": ["The potential feels no long-range field, and it sets where the ions near the interface end up, and so the interface's dipole. Melting eight pairs again in r²SCAN moved their mean barriers by up to 0.7 eV, and the standard errors leave that out.", "A stack has a gap if r²SCAN gives it over 0.3 eV at its one k-point. The others are averaged in, and the mean is unsound if they are the majority.", "By our own rule, a cell is partly crystallised if its cations' strongest Bragg peak is over half a perfect crystal's. Glassy ones have 0.15 to 0.4 of it, and some lie between.", "The hybrid's gaps of these glasses can miss those of real films by about 2 eV either way. Silica's is 9.9 eV against a measured 8.9 (Afanas'ev and Stesmans, 2000)."], "against_photoemission": "This very pair wasn't compared. In the check's Ta₂O₅ on Si, the barrier for holes is 0.53 eV above one group's measured value. This design may miss by another amount.", "this_stack": {"electron_barrier_ev": 0.97, "hole_barrier_ev": 3.482, "r2scan_gap_at_one_k_point_ev": 1.278}, "mean_of_all_stacks": {"electron_barrier_ev": 0.759, "hole_barrier_ev": 3.694, "percent_with_a_gap": 90.0}, "partly_crystallised": false, "strongest_bragg_peak_of_the_cations": 0.271, "mean_atom_of_the_channel_faces": {"bonds_to_insulator_anions": 2.0, "bonds_to_insulator_cations": 0.0, "bonds_along_the_face": 0.0, "share_with_under_four_bonds": 0.0}, "largest_force_left_ev_angstrom": 0.046, "quench_ps": 13.8, "structure_from_learned_potential": {"lattice_angstrom": [[10.88, 0.0, 0.0], [0.0, 10.88, 0.0], [0.0, 0.0, 31.756]], "sites_fractional": [["Si", 0.9825, 0.9726, 0.4307], ["Si", 0.264, 0.2642, 0.4267], ["Si", 0.0195, 0.5268, 0.4265], ["Si", 0.2367, 0.7266, 0.4311], ["Si", 0.5188, 0.0132, 0.4269], ["Si", 0.7197, 0.2238, 0.426], ["Si", 0.4862, 0.4554, 0.4287], ["Si", 0.772, 0.7686, 0.4275], ["Si", 0.1231, 0.376, 0.3858], ["Si", 0.3742, 0.1219, 0.3854], ["Si", 0.1288, 0.8708, 0.3876], ["Si", 0.3836, 0.6187, 0.3899], ["Si", 0.6226, 0.3645, 0.3817], ["Si", 0.8772, 0.1208, 0.3885], ["Si", 0.6286, 0.874, 0.3849], ["Si", 0.8747, 0.6267, 0.3845], ["Si", 0.9979, 0.2489, 0.3442], ["Si", 0.2481, 0.9979, 0.3435], ["Si", 0.002, 0.751, 0.3425], ["Si", 0.2528, 0.5014, 0.3439], ["Si", 0.4948, 0.2447, 0.3406], ["Si", 0.7522, 0.0013, 0.3428], ["Si", 0.5001, 0.7473, 0.3443], ["Si", 0.7491, 0.4991, 0.3429], ["Si", 0.125, 0.125, 0.2998], ["Si", 0.375, 0.375, 0.2998], ["Si", 0.125, 0.625, 0.2998], ["Si", 0.375, 0.875, 0.2998], ["Si", 0.625, 0.125, 0.2998], ["Si", 0.875, 0.375, 0.2998], ["Si", 0.625, 0.625, 0.2998], ["Si", 0.875, 0.875, 0.2998], ["Si", 0.0, 0.0, 0.257], ["Si", 0.25, 0.25, 0.257], ["Si", 0.0, 0.5, 0.257], ["Si", 0.25, 0.75, 0.257], ["Si", 0.5, 0.0, 0.257], ["Si", 0.75, 0.25, 0.257], ["Si", 0.5, 0.5, 0.257], ["Si", 0.75, 0.75, 0.257], ["Si", 0.125, 0.375, 0.2141], ["Si", 0.375, 0.125, 0.2141], ["Si", 0.125, 0.875, 0.2141], ["Si", 0.375, 0.625, 0.2141], ["Si", 0.625, 0.375, 0.2141], ["Si", 0.875, 0.125, 0.2141], ["Si", 0.625, 0.875, 0.2141], ["Si", 0.875, 0.625, 0.2141], ["Si", 0.0, 0.25, 0.1713], ["Si", 0.25, 0.0, 0.1713], ["Si", 0.0, 0.75, 0.1713], ["Si", 0.25, 0.5, 0.1713], ["Si", 0.5, 0.25, 0.1713], ["Si", 0.75, 0.0, 0.1713], ["Si", 0.5, 0.75, 0.1713], ["Si", 0.75, 0.5, 0.1713], ["Si", 0.125, 0.125, 0.1285], ["Si", 0.375, 0.375, 0.1285], ["Si", 0.125, 0.625, 0.1285], ["Si", 0.375, 0.875, 0.1285], ["Si", 0.625, 0.125, 0.1285], ["Si", 0.875, 0.375, 0.1285], ["Si", 0.625, 0.625, 0.1285], ["Si", 0.875, 0.875, 0.1285], ["Si", 0.9962, 0.0024, 0.0848], ["Si", 0.2447, 0.2557, 0.0892], ["Si", 0.9944, 0.5068, 0.0849], ["Si", 0.2477, 0.7533, 0.0834], ["Si", 0.5, 0.0008, 0.0851], ["Si", 0.7464, 0.2527, 0.0832], ["Si", 0.4993, 0.5021, 0.0835], ["Si", 0.7492, 0.7534, 0.0853], ["Si", 0.1239, 0.3797, 0.0462], ["Si", 0.3678, 0.1328, 0.0482], ["Si", 0.1203, 0.8797, 0.0403], ["Si", 0.3736, 0.6304, 0.0397], ["Si", 0.6267, 0.3804, 0.038], ["Si", 0.8708, 0.1262, 0.0404], ["Si", 0.6298, 0.8814, 0.0413], ["Si", 0.8715, 0.6322, 0.0402], ["Si", 0.0173, 0.2422, 0.0033], ["Si", 0.2232, 0.0386, 0.0039], ["Si", 0.9756, 0.7772, 0.9963], ["Si", 0.2619, 0.4797, 0.001], ["Si", 0.4655, 0.2731, 0.0036], ["Si", 0.7687, 0.9842, 0.9941], ["Si", 0.5251, 0.7382, 0.9997], ["Si", 0.7311, 0.531, 0.9942], ["O", 0.2072, 0.2023, 0.4683], ["O", 0.5505, 0.082, 0.646], ["O", 0.4551, 0.8763, 0.7321], ["O", 0.0368, 0.0665, 0.5584], ["O", 0.6834, 0.8401, 0.7205], ["O", 0.5998, 0.6908, 0.5902], ["Ta", 0.377, 0.1138, 0.9195], ["O", 0.9275, 0.6439, 0.7817], ["O", 0.1933, 0.5149, 0.9576], ["Ta", 0.7877, 0.4449, 0.7103], ["Ta", 0.8783, 0.3675, 0.913], ["O", 0.39, 0.8185, 0.5752], ["Ta", 0.6911, 0.1154, 0.8952], ["O", 0.7121, 0.702, 0.4684], ["O", 0.036, 0.7192, 0.9533], ["O", 0.8762, 0.8698, 0.442], ["Ta", 0.4083, 0.8452, 0.5149], ["O", 0.4247, 0.6808, 0.7746], ["O", 0.8798, 0.4761, 0.657], ["O", 0.1192, 0.1388, 0.9889], ["Ta", 0.8778, 0.9376, 0.6623], ["O", 0.8237, 0.7107, 0.861], ["O", 0.4815, 0.8108, 0.9569], ["Ta", 0.8238, 0.7708, 0.7568], ["O", 0.2664, 0.2085, 0.5495], ["O", 0.4771, 0.5922, 0.6677], ["O", 0.0681, 0.6869, 0.8627], ["O", 0.7107, 0.0367, 0.9502], ["O", 0.0164, 0.4932, 0.8977], ["Ta", 0.3415, 0.1717, 0.7693], ["O", 0.2953, 0.011, 0.96], ["O", 0.9459, 0.275, 0.6192], ["O", 0.8723, 0.8792, 0.9816], ["O", 0.3731, 0.5494, 0.5936], ["O", 0.488, 0.2548, 0.7925], ["Ta", 0.1515, 0.7868, 0.6796], ["O", 0.8138, 0.735, 0.5512], ["O", 0.5228, 0.1162, 0.724], ["O", 0.1946, 0.9485, 0.6923], ["O", 0.4911, 0.0558, 0.562], ["O", 0.4618, 0.9451, 0.4673], ["Y", 0.0964, 0.5311, 0.7544], ["O", 0.0425, 0.0244, 0.4737], ["Ta", 0.9043, 0.1698, 0.5766], ["Ta", 0.6674, 0.6948, 0.5271], ["O", 0.273, 0.1637, 0.7152], ["O", 0.8108, 0.4586, 0.8594], ["O", 0.0074, 0.2749, 0.5305], ["Ta", 0.0284, 0.3561, 0.6676], ["O", 0.9871, 0.5304, 0.5701], ["O", 0.7396, 0.2649, 0.9204], ["O", 0.0368, 0.2096, 0.6977], ["Ta", 0.038, 0.442, 0.5244], ["O", 0.0161, 0.765, 0.6427], ["Ta", 0.1669, 0.1116, 0.6685], ["Ta", 0.5373, 0.2409, 0.6793], ["O", 0.281, 0.721, 0.9191], ["Ta", 0.1341, 0.6285, 0.9149], ["O", 0.1804, 0.29, 0.6419], ["Y", 0.6301, 0.9325, 0.5934], ["O", 0.479, 0.1929, 0.9604], ["O", 0.0193, 0.0307, 0.6452], ["Ta", 0.4208, 0.8059, 0.901], ["O", 0.5265, 0.1224, 0.8854], ["Ta", 0.9359, 0.5755, 0.8438], ["O", 0.7955, 0.4929, 0.9509], ["O", 0.8046, 0.0453, 0.5983], ["O", 0.1492, 0.709, 0.7303], ["Ta", 0.579, 0.9639, 0.6952], ["Y", 0.327, 0.4482, 0.6564], ["Y", 0.1429, 0.3373, 0.8583], ["O", 0.3648, 0.3699, 0.441], ["Ta", 0.4145, 0.8585, 0.7918], ["O", 0.6801, 0.7126, 0.7893], ["O", 0.7455, 0.6085, 0.7149], ["O", 0.2876, 0.7673, 0.477], ["O", 0.473, 0.6731, 0.5134], ["O", 0.6884, 0.323, 0.6808], ["O", 0.5486, 0.4594, 0.4755], ["O", 0.355, 0.7517, 0.8409], ["O", 0.9256, 0.8532, 0.7125], ["O", 0.9647, 0.314, 0.9632], ["O", 0.8319, 0.8881, 0.7968], ["O", 0.6222, 0.6324, 0.9841], ["Ta", 0.7082, 0.8186, 0.8411], ["O", 0.7026, 0.394, 0.764], ["O", 0.527, 0.8455, 0.6532], ["O", 0.369, 0.3803, 0.9891], ["O", 0.4505, 0.2935, 0.6273], ["O", 0.5752, 0.7604, 0.8777], ["O", 0.7452, 0.302, 0.4688], ["O", 0.7506, 0.0321, 0.6852], ["O", 0.1414, 0.483, 0.6851], ["O", 0.6956, 0.5112, 0.5382], ["O", 0.2622, 0.5216, 0.8684], ["O", 0.4352, 0.35, 0.7063], ["O", 0.2727, 0.2215, 0.8968], ["O", 0.225, 0.2442, 0.8], ["Ta", 0.1557, 0.0967, 0.5149], ["O", 0.9451, 0.4039, 0.7279], ["Ta", 0.6201, 0.3448, 0.8128], ["O", 0.3713, 0.96, 0.8856], ["O", 0.5966, 0.8597, 0.5286], ["O", 0.5051, 0.3168, 0.5425], ["O", 0.2009, 0.4691, 0.5164], ["O", 0.6192, 0.1192, 0.4407], ["Ta", 0.3665, 0.5682, 0.8237], ["Ta", 0.6589, 0.3552, 0.5188], ["Ta", 0.4438, 0.6967, 0.6174], ["O", 0.7824, 0.826, 0.6325], ["O", 0.7648, 0.2537, 0.5511], ["O", 0.7016, 0.2228, 0.8409], ["O", 0.2897, 0.0822, 0.6251], ["O", 0.5162, 0.4776, 0.8327], ["O", 0.3217, 0.0089, 0.7889], ["O", 0.7483, 0.9722, 0.8682], ["Ta", 0.3916, 0.1681, 0.5865], ["O", 0.5554, 0.9134, 0.8125], ["O", 0.9624, 0.4854, 0.4724], ["O", 0.1255, 0.6272, 0.4385], ["O", 0.0385, 0.4598, 0.8151], ["Y", 0.5514, 0.6838, 0.7226], ["Y", 0.8761, 0.651, 0.6112], ["Y", 0.3926, 0.4899, 0.5269], ["O", 0.2813, 0.7229, 0.6495], ["O", 0.2657, 0.9709, 0.5198], ["O", 0.9719, 0.2613, 0.8799], ["O", 0.2789, 0.4933, 0.7827]]}, "structure_after_r2scan": {"lattice_angstrom": [[10.88, 0.0, 0.0], [0.0, 10.88, 0.0], [0.0, 0.0, 31.756]], "sites_fractional": [["Si", 0.9823, 0.9688, 0.4306], ["Si", 0.2634, 0.2642, 0.4266], ["Si", 0.0216, 0.5255, 0.4257], ["Si", 0.2366, 0.7231, 0.431], ["Si", 0.5195, 0.0119, 0.4267], ["Si", 0.7192, 0.2201, 0.426], ["Si", 0.4853, 0.4514, 0.4286], ["Si", 0.7732, 0.7686, 0.4261], ["Si", 0.1239, 0.3751, 0.3855], ["Si", 0.3741, 0.1212, 0.3861], ["Si", 0.1295, 0.8689, 0.388], ["Si", 0.3845, 0.6168, 0.3904], ["Si", 0.6231, 0.362, 0.3819], ["Si", 0.8785, 0.1194, 0.3893], ["Si", 0.6285, 0.8739, 0.3847], ["Si", 0.8756, 0.6252, 0.3844], ["Si", 0.9976, 0.2482, 0.344], ["Si", 0.2478, 0.9975, 0.3435], ["Si", 0.0023, 0.7506, 0.3423], ["Si", 0.2533, 0.501, 0.3436], ["Si", 0.4941, 0.2434, 0.3406], ["Si", 0.7524, 0.0015, 0.3427], ["Si", 0.4996, 0.7467, 0.3441], ["Si", 0.7486, 0.4983, 0.3428], ["Si", 0.125, 0.125, 0.2998], ["Si", 0.375, 0.375, 0.2998], ["Si", 0.125, 0.625, 0.2998], ["Si", 0.375, 0.875, 0.2998], ["Si", 0.625, 0.125, 0.2998], ["Si", 0.875, 0.375, 0.2998], ["Si", 0.625, 0.625, 0.2998], ["Si", 0.875, 0.875, 0.2998], ["Si", 0.0, 0.0, 0.257], ["Si", 0.25, 0.25, 0.257], ["Si", 0.0, 0.5, 0.257], ["Si", 0.25, 0.75, 0.257], ["Si", 0.5, 0.0, 0.257], ["Si", 0.75, 0.25, 0.257], ["Si", 0.5, 0.5, 0.257], ["Si", 0.75, 0.75, 0.257], ["Si", 0.125, 0.375, 0.2141], ["Si", 0.375, 0.125, 0.2141], ["Si", 0.125, 0.875, 0.2141], ["Si", 0.375, 0.625, 0.2141], ["Si", 0.625, 0.375, 0.2141], ["Si", 0.875, 0.125, 0.2141], ["Si", 0.625, 0.875, 0.2141], ["Si", 0.875, 0.625, 0.2141], ["Si", 0.0, 0.25, 0.1713], ["Si", 0.25, 0.0, 0.1713], ["Si", 0.0, 0.75, 0.1713], ["Si", 0.25, 0.5, 0.1713], ["Si", 0.5, 0.25, 0.1713], ["Si", 0.75, 0.0, 0.1713], ["Si", 0.5, 0.75, 0.1713], ["Si", 0.75, 0.5, 0.1713], ["Si", 0.125, 0.125, 0.1285], ["Si", 0.375, 0.375, 0.1285], ["Si", 0.125, 0.625, 0.1285], ["Si", 0.375, 0.875, 0.1285], ["Si", 0.625, 0.125, 0.1285], ["Si", 0.875, 0.375, 0.1285], ["Si", 0.625, 0.625, 0.1285], ["Si", 0.875, 0.875, 0.1285], ["Si", 0.9983, 0.9992, 0.085], ["Si", 0.2471, 0.2545, 0.0896], ["Si", 0.9948, 0.5067, 0.0854], ["Si", 0.249, 0.7513, 0.0837], ["Si", 0.5021, 0.9993, 0.0853], ["Si", 0.7464, 0.2519, 0.0839], ["Si", 0.4985, 0.5017, 0.0838], ["Si", 0.7498, 0.7533, 0.0848], ["Si", 0.1271, 0.3817, 0.0475], ["Si", 0.3716, 0.1316, 0.0488], ["Si", 0.124, 0.8765, 0.0399], ["Si", 0.3723, 0.6282, 0.0391], ["Si", 0.6261, 0.3794, 0.0388], ["Si", 0.8684, 0.1215, 0.0418], ["Si", 0.6293, 0.881, 0.04], ["Si", 0.8739, 0.6313, 0.0399], ["Si", 0.0243, 0.2328, 0.0101], ["Si", 0.2303, 0.0352, 0.005], ["Si", 0.9769, 0.7772, 0.9963], ["Si", 0.2589, 0.4795, 0.9995], ["Si", 0.4642, 0.2751, 0.0047], ["Si", 0.7697, 0.984, 0.9931], ["Si", 0.5265, 0.7329, 0.9999], ["Si", 0.7324, 0.5274, 0.996], ["O", 0.2039, 0.2004, 0.4676], ["O", 0.5572, 0.0823, 0.6459], ["O", 0.4598, 0.8765, 0.7308], ["O", 0.0437, 0.0605, 0.5595], ["O", 0.6876, 0.8407, 0.7211], ["O", 0.608, 0.6852, 0.5901], ["Ta", 0.3841, 0.1187, 0.92], ["O", 0.9309, 0.6424, 0.7809], ["O", 0.1898, 0.5146, 0.9555], ["Ta", 0.7923, 0.4466, 0.7076], ["Ta", 0.9002, 0.3598, 0.9207], ["O", 0.3951, 0.8114, 0.5758], ["Ta", 0.6987, 0.1154, 0.8918], ["O", 0.7102, 0.699, 0.4664], ["O", 0.0354, 0.7204, 0.9525], ["O", 0.8747, 0.8687, 0.4435], ["Ta", 0.4082, 0.8422, 0.5142], ["O", 0.4256, 0.6863, 0.7742], ["O", 0.8869, 0.475, 0.6552], ["O", 0.1229, 0.1335, 0.9918], ["Ta", 0.8828, 0.9347, 0.6602], ["O", 0.8204, 0.7043, 0.8621], ["O", 0.4802, 0.8012, 0.9563], ["Ta", 0.829, 0.7709, 0.755], ["O", 0.2721, 0.2072, 0.547], ["O", 0.4887, 0.5864, 0.6681], ["O", 0.0656, 0.684, 0.8597], ["O", 0.7158, 0.0383, 0.9488], ["O", 0.9887, 0.5085, 0.8982], ["Ta", 0.3713, 0.1955, 0.764], ["O", 0.301, 0.0144, 0.9601], ["O", 0.949, 0.2682, 0.6193], ["O", 0.8748, 0.8798, 0.9816], ["O", 0.3849, 0.5412, 0.5929], ["O", 0.5075, 0.2688, 0.7925], ["Ta", 0.1564, 0.7729, 0.6764], ["O", 0.8128, 0.7338, 0.5488], ["O", 0.5347, 0.1147, 0.7236], ["O", 0.2054, 0.9347, 0.6836], ["O", 0.4961, 0.0535, 0.5614], ["O", 0.4635, 0.9409, 0.4673], ["Y", 0.0973, 0.5294, 0.7538], ["O", 0.0434, 0.0179, 0.4743], ["Ta", 0.9095, 0.1655, 0.576], ["Ta", 0.6679, 0.6895, 0.5245], ["O", 0.2853, 0.1474, 0.7111], ["O", 0.7862, 0.461, 0.8431], ["O", 0.0119, 0.2646, 0.5295], ["Ta", 0.0359, 0.3519, 0.6667], ["O", 0.979, 0.5199, 0.5677], ["O", 0.761, 0.2594, 0.9183], ["O", 0.0511, 0.2076, 0.6968], ["Ta", 0.0368, 0.4338, 0.5227], ["O", 0.018, 0.7541, 0.6413], ["Ta", 0.1806, 0.1066, 0.6665], ["Ta", 0.5404, 0.2387, 0.678], ["O", 0.2703, 0.7338, 0.9179], ["Ta", 0.131, 0.6321, 0.9127], ["O", 0.186, 0.2939, 0.64], ["Y", 0.6348, 0.9263, 0.5918], ["O", 0.4846, 0.1953, 0.9616], ["O", 0.0222, 0.0294, 0.6451], ["Ta", 0.4193, 0.806, 0.9005], ["O", 0.5336, 0.1311, 0.8861], ["Ta", 0.9299, 0.5726, 0.8412], ["O", 0.7977, 0.4822, 0.9533], ["O", 0.8081, 0.0406, 0.5969], ["O", 0.1478, 0.7081, 0.7294], ["Ta", 0.5839, 0.9619, 0.6941], ["Y", 0.3305, 0.4512, 0.657], ["Y", 0.1653, 0.3393, 0.8525], ["O", 0.3623, 0.3701, 0.4433], ["Ta", 0.4149, 0.8693, 0.7905], ["O", 0.6851, 0.7065, 0.788], ["O", 0.7553, 0.6121, 0.7132], ["O", 0.2891, 0.7632, 0.4772], ["O", 0.475, 0.6669, 0.5137], ["O", 0.686, 0.3293, 0.6787], ["O", 0.5492, 0.4529, 0.4759], ["O", 0.3536, 0.761, 0.8399], ["O", 0.9292, 0.8523, 0.7114], ["O", 0.9763, 0.3081, 0.9691], ["O", 0.835, 0.8818, 0.7971], ["O", 0.6246, 0.6281, 0.9842], ["Ta", 0.7061, 0.8107, 0.8399], ["O", 0.71, 0.3998, 0.7612], ["O", 0.5322, 0.842, 0.6523], ["O", 0.3658, 0.3789, 0.9885], ["O", 0.4532, 0.2958, 0.6282], ["O", 0.5719, 0.754, 0.8759], ["O", 0.7474, 0.2971, 0.4693], ["O", 0.7561, 0.0276, 0.6837], ["O", 0.1466, 0.4804, 0.6863], ["O", 0.6985, 0.5075, 0.5377], ["O", 0.2634, 0.529, 0.8684], ["O", 0.4283, 0.3314, 0.7108], ["O", 0.2803, 0.2268, 0.8968], ["O", 0.2453, 0.2574, 0.7941], ["Ta", 0.156, 0.0928, 0.5142], ["O", 0.9476, 0.3996, 0.7263], ["Ta", 0.6501, 0.3654, 0.8152], ["O", 0.3841, 0.9639, 0.8863], ["O", 0.5957, 0.8538, 0.5281], ["O", 0.5074, 0.3115, 0.544], ["O", 0.1991, 0.4671, 0.5185], ["O", 0.6181, 0.1177, 0.4425], ["Ta", 0.3717, 0.577, 0.8227], ["Ta", 0.6617, 0.3514, 0.5185], ["Ta", 0.4528, 0.6891, 0.6163], ["O", 0.7871, 0.8221, 0.6306], ["O", 0.7693, 0.2544, 0.5518], ["O", 0.7104, 0.2211, 0.8396], ["O", 0.2994, 0.0901, 0.6221], ["O", 0.5185, 0.4855, 0.8307], ["O", 0.3515, 0.0315, 0.7869], ["O", 0.7449, 0.9642, 0.8675], ["Ta", 0.4019, 0.1751, 0.5826], ["O", 0.5617, 0.908, 0.8105], ["O", 0.9627, 0.4777, 0.4708], ["O", 0.1255, 0.6252, 0.4407], ["O", 0.0383, 0.4564, 0.8154], ["Y", 0.5568, 0.6836, 0.7233], ["Y", 0.8733, 0.6457, 0.6082], ["Y", 0.3922, 0.4843, 0.5252], ["O", 0.2855, 0.6951, 0.6494], ["O", 0.2689, 0.968, 0.5203], ["O", 0.9981, 0.2745, 0.8826], ["O", 0.2781, 0.4998, 0.7838]]}, "definitions": "The barrier for holes is the channel's valence edge less the insulator's, and that for electrons is the insulator's conduction edge less the channel's. By our own rule, the glass's valence edge passes over one filled level for every 20 anions, which in oxides usually puts it 0.2 to 0.7 eV under the highest, and with nitrogen can put it further. Its conduction edge passes over up to as many empty levels that are spread over fewer than ten atoms.", "run_times": ["r²SCAN and HSE06 on the channel's crystal in our DFT code (8 atoms): 26 s on 16 vCPUs (Intel Xeon).", "melt, quench and vibrations of the glass with PET-MAD, 6 runs (99 atoms): 1,159 to 2,492 s each on 4 vCPUs (AMD EPYC, Intel Xeon).", "r²SCAN relaxation of the glass in our DFT code, 6 runs (99 atoms): 208 to 518 s each on 16 vCPUs (AMD EPYC, Intel Xeon).", "levels of the glass in our DFT code, once with HSE06 and twice with dielectric-dependent PBE0, 6 runs (99 atoms): 199 to 825 s each on 16 vCPUs (AMD EPYC, Intel Xeon).", "melt and quench of the insulator on the channel with PET-MAD, 10 runs (216 atoms): 879 to 1,238 s each on 16 vCPUs (AMD EPYC).", "r²SCAN relaxation of the stack in our DFT code, 10 runs (216 atoms): 100 to 479 s each on 16 vCPUs (Intel Xeon)."]}